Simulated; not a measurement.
{"formula": "MnPdBr6", "space_group": "C2/m", "property": "effective masses", "method": {"name": "r²SCAN+U+rVV10 without spin–orbit coupling or phonons, as the bare bands' conductivity masses, averaged over each edge's carriers at 300 K", "program": "The DFT code and BoltzTraP2 26.3.1", "known_error": "We have no test on magnets, whose masses depend strongly on the functional and the U."}, "notes": ["A carrier's mass is the harmonic mean over directions.", "The distance to the next band is the least at one k-point, among the states within 0.1 eV of the edge.", "The moments are held in their order, which a real crystal may have lost at 300 K. Another order, even of nearly the same energy, can halve or double a heavy mass.", "These masses can depend strongly on the U, and with the same U two codes differed by a quarter in one of our tests. Real carriers in such a crystal may hop as small polarons, which are left out.", "The remaining notes are on the crystal's structure and ground state.", "In our tests on five chlorides and bromides, the gap in r²SCAN with a U was up to 1.5 eV too narrow.", "r²SCAN+U+rVV10 can choose the wrong magnetic order, or give one to a crystal that really has none."], "caution": "Some of these results are doubtful; see the notes after them.", "values": {"electron_mass_mₑ": 0.81, "electron_masses_by_direction_mₑ": {"along [10−1]": 0.38, "along [101]": 1.8, "along b": 2.0}, "electron_mass_within_layers_mₑ": 0.62, "electron_density_of_states_mass_mₑ": 1.5, "effective_density_of_conduction_states_at_300_K_per_cm3": 4.5e+19, "distance_to_the_next_conduction_band_of_its_spin_eV": 0.27, "hole_mass_mₑ": 2.1, "hole_masses_by_direction_mₑ": {"along [101]": 0.81, "along [10−1]": 6.5, "along b": 40}, "hole_mass_within_layers_mₑ": 1.4, "hole_density_of_states_mass_mₑ": 6.3, "effective_density_of_valence_states_at_300_K_per_cm3": 4e+20, "distance_to_the_next_valence_band_of_its_spin_eV": 0.02}, "structure": {"cell": {"a": 6.404, "b": 11.003, "c": 6.393, "beta": 108.81}, "sites": [["Mn", "2a", 0, 0, 0], ["Pd", "2d", 0, 0.5, 0.5], ["Br", "4i", 0.2561, 0, 0.7386], ["Br", "8j", 0.2341, 0.3406, 0.741]], "relaxed_in": "r²SCAN+U+rVV10 (U = 1.7 eV on Mn)", "starting_structure": "a calculated one from the Alexandria database"}, "ground_state": {"method": "r²SCAN+U+rVV10", "program": "dft", "energy_above_hull_meV_per_atom": 71, "magnetic_order": "antiferromagnetic"}, "notes_on_the_results": {"notes": ["The gap of these bands, 0.30 eV, is well under HSE06's, 1.02, but HSE06 can overstate the gaps of such compounds, so either may be the nearer.", "The real crystal may be a metal, without these band edges.", "The magnetic cell is twice as large as the crystal's primitive cell. That folds the bands, so the next band can be the same one, brought from another wavevector.", "The remaining notes are on the crystal's structure and ground state.", "The crystal's relaxation moved far from the starting structure.", "Started from a learned potential's guess instead, DFT relaxes the crystal into another form, with space group P-31m and 28.59 Å³ per atom, which is 39 meV per atom lower, and which the energy above the hull doesn't count."]}, "run_times": {"this_property": ["r²SCAN+U+rVV10 single point with band energies, 7 runs (16 atoms, 108 k-points, spin-polarised): from 17 s (bands at 2 k-points) to 67 s (bands at 320 k-points) on 16 vCPUs, summing to 4.1 min.", "BoltzTraP2, band interpolation and Boltzmann transport (16 atoms, 18 bands, 709 irreducible k-points): 30 s on 4 vCPUs (Intel Xeon).", "Together these used 68 vCPU-minutes."]}}